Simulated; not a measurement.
{"formula": "Al2AsP", "space_group": "P-4m2", "property": "point defect", "of": {"defect": "C on As's site"}, "method": {"name": "r²SCAN supercell at one k-point, searched from several starting structures in PBEsol, corrected for its size, and set against HSE06's band edges", "program": "VASP 6.6.1, with our DFT code for the band edges and the permittivity, and pydefect 0.10.1 for the correction", "known_error": "Twenty-four acceptors' levels were 0.26 eV from measured ones on average, and mostly too deep; formation energies were 0.5 eV off for Schottky and Frenkel pairs, nearly all in halides, and a like calculation of neutral oxygen vacancies was 0.8 eV off."}, "notes": ["Charges from +1 to −1 were calculated, in a supercell of 48 atoms whose images lie 10.4 Å apart. There, at one mean-value k-point, away from Γ, VASP relaxed eight defect structures with PBEsol, and then, with r²SCAN, the best at each charge that the defect held. A relaxation stops, often at its first step in the second functional, once it is predicted to gain under 4 meV more in the first or 8 meV in the second, and that gain is counted. One that runs out of steps may have up to 50 meV left. The size correction (after Kumagai and Oba) uses a static permittivity of 9.8 to 9.9 by axis.", "Only the nearest neighbours are listed, so longer bonds may be left out.", "The remaining notes are on the crystal's structure and ground state.", "The gap in r²SCAN is typically 20 to 30% too narrow, by our tests."], "caution": "Some of these results are doubtful; see the notes after them.", "values": {"host_band_gap_eV": 1.92, "stable_charges": [0, -1], "transition_levels": [{"charges": "0/-1", "above_valence_band_eV": 0.07, "below_conduction_band_eV": 1.85, "kind": "shallow acceptor"}], "formation_energy_with_fermi_level_at_valence_band_top_eV": {"+1": 2.75, "0": 2.14, "-1": 2.21}, "formation_energy_with_fermi_level_in_mid_gap_eV": 1.26, "growth_for_these_energies": {"favours_the_defect": "most", "chemical_potentials_from_elements_at_0_K_eV": {"C": 0.0, "As": -0.87}, "in_equilibrium_with": ["the phases into which the crystal would decompose, in its place", "elemental C", "solid AlAs from the Materials Project", "solid Al₄C₃ from the Materials Project"]}}, "structure": {"cell": {"a": 3.943, "c": 5.578}, "sites": [["Al", "2g", 0, 0.5, 0.2581], ["As", "1a", 0, 0, 0], ["P", "1c", 0.5, 0.5, 0.5]], "relaxed_in": "r²SCAN", "starting_structure": "a calculated one, made by putting other elements into a structure from the Materials Project or the Crystallography Open Database and relaxing it with the learned potential PET-OMat"}, "ground_state": {"method": "r²SCAN", "program": "our DFT code", "energy_above_hull_meV_per_atom": 7, "magnetic_order": "none"}, "notes_on_the_results": {"notes": ["Aligned by the mean electrostatic potential, HSE06's valence-band top lies 0.28 eV below r²SCAN's, and its conduction-band bottom 0.05 eV above r²SCAN's, whose gap is 1.59 eV with the supercell's settings. Unless it is said below, a deep level stays put while those edges move, so its depth changes by that edge's shift.", "The level (0/−1) is shallow: no deeper state of its hole was found by a search that began in PBEsol, and a hydrogen-like model with a calculated band mass of 0.52 free-electron masses binds it by roughly 0.073 eV. No positive state was found to be stable in the gap (though the crossing (+1/−1) lies only 0.27 eV inside the valence band).", "At a charge of −1, it has 4 Al at 2.02 Å, where As had 4 Al at 2.44 Å.", "At a charge of +1 it or the atoms near it can rearrange, but the best such structure that was found misses being stable by 0.61 eV where it comes nearest: it has 4 Al at 1.97 to 2.01 Å, where As had 4 Al at 2.44 Å, and 2 P atoms have moved 0.9 Å towards the defect's site, and two P have formed a bond of 2.32 Å.", "These energies put the crystal 7 meV per atom above its competing phases of other formulas, which is within the functional's error, so it is taken as level with them, which narrows the chemical potentials' range or fixes them.", "Another form of this crystal is 3 meV per atom lower, so this one may be unstable to a distortion that this supercell can't hold."]}, "run_times": {"this_property": ["Our DFT code, r²SCAN single point (4 atoms, 96 k-points): 5 s on 4 vCPUs (AMD EPYC).", "Our DFT code, HSE06 single point (4 atoms, 108 k-points): 10 s on 16 vCPUs (AMD EPYC).", "Our DFT code, r²SCAN single point with band energies (4 atoms, 216 k-points, bands at 4 k-points): 6 s on 4 vCPUs (AMD EPYC).", "Our DFT code, r²SCAN DFPT Γ-point phonons, permittivity and Born charges with their ground state (4 atoms, 245 k-points, 700-point k-mesh for the density and further k-points of its own for the field's response): 57 s on 4 vCPUs (AMD EPYC).", "pydefect, finite-size charge corrections, 8 runs: 2 to 3 s each on 4 vCPUs, summing to 17 s.", "Its runs, timed or not, include those on the perfect crystal, and any on an element, but not those behind its hull of competing phases."]}}